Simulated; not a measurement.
{"formula": "SrCrO4", "space_group": "P2_1/c", "property": "an insulator's quasiparticle gap, as photoemission measures it", "method": {"name": "G₀W₀, starting from the crystal as relaxed in r²SCAN", "program": "dft", "settings": {"start": "PBE"}, "as_run": ["G₀W₀ from PBE, by the DFT code, on the structure that r²SCAN relaxed in the DFT code, with the screening's full dependence on frequency and without spin–orbit coupling or phonons."], "by_quantity": ["band gap, least direct gap: G₀W₀ from PBE"], "in_general": "One step of many-body perturbation theory corrects a starting functional's band edges for screened exchange and correlation. Excitons, phonons and spin–orbit coupling, which usually lower absorption edges, are left out. Started from r²SCAN it averaged 0.1 eV above 24 simple solids' measured gaps, and started from HSE06 0.3, scattering by 0.2. Those tests extrapolated the basis, where this calculation takes the DFT code's correction for it, and their errors needn't hold where compact d or f levels form a band edge. The DFT code calculates the quasiparticle levels. Our own scripts extrapolate them in k-points, apply the DFT code's correction for the incomplete basis, interpolate the corrections onto the crystal's denser bands, and for heavy atoms may estimate spin–orbit coupling from its effect in r²SCAN.", "caveats": ["One step of GW depends on its start. From PBE it usually leaves gaps too narrow, most with shallow filled d levels, or where it more than doubles PBE's gap."]}, "notes": ["G₀W₀ from PBE, by the DFT code, on the structure that r²SCAN relaxed in the DFT code, with the screening's full dependence on frequency and without spin–orbit coupling or phonons."], "caution": "Some of these results are doubtful; see the notes after them.", "structure": {"cell": {"a": 6.734, "b": 7.392, "c": 8.595, "beta": 126.57}, "sites": [["Sr", "4e", 0.1709, 0.1578, 0.2731], ["Cr", "4e", 0.3119, 0.6652, 0.1971], ["O", "4e", 0.1199, 0.6618, 0.6197], ["O", "4e", 0.2003, 0.5046, 0.2568], ["O", "4e", 0.33, 0.6019, 0.0238], ["O", "4e", 0.4071, 0.2202, 0.1217]], "relaxed_in": "r²SCAN", "starting_structure": "a measured one from the Crystallography Open Database"}, "values": {"band_gap_by_G₀W₀_from_PBE_in_eV": 5.04, "least_direct_gap_by_G₀W₀_from_PBE_in_eV": 5.08, "excess_of_the_least_direct_gap_over_the_band_gap_by_G₀W₀_from_PBE_in_eV": 0.04}, "notes_on_the_results": {"notes": ["Band gap by G₀W₀: 5.04 eV, indirect, from the zone-boundary point k = (0.5, 0, 0) to Γ. The least direct gap is 5.08 eV, at the zone-boundary point k = (0.5, 0, 0). Other k-points, in another valley or along a flat band, lie so near an edge in energy that whether the gap is direct is too close to tell. Taken at face value, the valence band is 0.04 eV lower at Γ than at the zone-boundary point k = (0.5, 0, 0), and the conduction band is about as high at a point near k = (0.1, 0.17, 0.13) as at Γ. In r²SCAN the conduction-band bottom is at a point near k = (0.1, 0.17, 0.13), where G₀W₀'s band is too near its own bottom to tell which is lower. Here k is in the reciprocal axes of the conventional cell.", "In PBE, G₀W₀'s two edge states lie 2.86 eV apart. With bare exact exchange in place of PBE's exchange and correlation they would lie 14.7 eV apart, so screening takes back 9.6 eV. The quasiparticles' weights Z are 0.73 at the top and 0.74 at the bottom.", "Convergence: 20 k-points, with the screening and the empty bands cut off at 100 eV, give an unconverged 5.50 eV between the final edge states. Extrapolating the mesh, from 8 and 20 points, changes that by +0.01 eV. The DFT code's own correction for the incomplete basis, taken from two further runs on that finer mesh, one without it and one with it and with the program's own choice of bands and screening cutoff, changes those states' separation by −0.47 eV. An edge lies between the mesh's points, where the correction is interpolated. The numerical error is about ±0.25 eV, mostly from the basis. That error's share from the basis isn't measured for this crystal, but is taken as 40% of the correction, and at least 0.25 eV.", "The compact d levels of Cr converge very slowly with the basis in GW, so where they form a band edge, the gap rests on the DFT code's correction for that basis, and may be off by a few tenths of an eV. But its accuracy isn't established for Cr, where the error may be larger. Spin–orbit coupling changes r²SCAN's gap by under 0.02 eV."], "on_the_method": {"caveats": ["The compact d levels of Cr converge very slowly with the basis in GW, so where they form a band edge, the gap rests on the DFT code's correction for that basis, and may be off by a few tenths of an eV. But its accuracy isn't established for Cr, where the error may be larger.", "An edge lies between the mesh's points, where the correction is interpolated. The numerical error is about ±0.25 eV, mostly from the basis. That error's share from the basis isn't measured for this crystal, but is taken as 40% of the correction, and at least 0.25 eV."], "uncertainty_of_the_calculation": {"band gap": "0.25 eV"}}}, "run_times": {"this_calculation": ["G₀W₀@PBE quasiparticle energies with their ground state (24 atoms, 8 k-points, 876 bands, 100 eV screening cutoff): 13 min on 4 vCPUs (Intel Xeon).", "G₀W₀@PBE quasiparticle energies with their ground state (24 atoms, 20 k-points, 876 bands, 100 eV screening cutoff): 8.3 min on 16 vCPUs (AMD EPYC).", "G₀W₀@PBE quasiparticle energies without the basis correction, with their ground state (24 atoms, 20 k-points, 876 bands, 100 eV screening cutoff): 90 s on 16 vCPUs (Intel Xeon).", "G₀W₀@PBE quasiparticle energies with the basis correction, with their ground state (24 atoms, 20 k-points, 574 bands, 101 eV screening cutoff): 1.7 min on 16 vCPUs (Intel Xeon).", "r²SCAN single point with band energies, 2 runs (24 atoms, 36 k-points): 8 s (bands at 3 k-points) and 19 s (bands at 6 k-points) on 4 vCPUs (Intel Xeon).", "r²SCAN+SOC single point with band energies (24 atoms, 36 k-points, with a search for the band edges over many further k-points): 24 s on 16 vCPUs (AMD EPYC).", "Together these used 4.1 vCPU-hours."]}}